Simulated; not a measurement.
{"series": "Core levels of the products of the adsorption of the hydrogen halides on hydroxylated β-Ga₂O₃(010), with 5.8 terminal OH and 5.8 bridging OH per nm²", "what_changes": "the halogen", "about": "These values are gathered from the members' own records, and the series may have further members that aren't given here. A pair of members is compared in the methods that have both. The methods disagree on it if two put it in opposite orders, each by more than any stated margin, and it's otherwise too close to tell if one is within that margin. Signs are counted likewise. A percentage is null where the mean size is within the margin. Agreement between methods doesn't show that they're right.", "quantities": [{"quantity": "shift of the named atom's line from the free molecule's, in eV", "methods_and_checks": ["Plane-wave PAW DFT in VASP 6.6.1, as the difference of total energies with and without a core hole, corrected on a surface for the hole's periodic images. Each functional takes the same structure, which r²SCAN+rVV10 in our DFT code relaxed, mostly from a learned potential's proposal. Each element's binding energies are tied to one measured line, so the functionals' agreement on their size shows little, and it's their changes between members that test them. The runs have a frozen core, and on our test molecules r²SCAN's 2p shifts of Al, Si, P and S were on average 6 to 7% larger than all-electron PySCF's, by up to 0.6 eV, and some metals' were off by as large a share or more. A small shift whose initial- and final-state parts nearly cancel can be off by a larger one. A member with unlike atoms of an element gives the sort that its note names. Unless the quantity names an element, that atom can be of another element from one member to the next, as the one that binds comes first. Outside metals each face has its own zero, its vacuum level, so a change of binding energy between faces includes that of their potentials, and spectra wouldn't show it as it stands. Members can differ in their site and coverage, and their own records have the known errors."], "members": [{"member": "HF", "note": "1s of F, bonded to Ga of the surface; counted from free HF's F bonded to H; its sort is unchecked against measurements", "r²SCAN": -4.92, "HSE06": -4.97, "PBEsol": -4.96}, {"member": "HCl", "note": "2p3/2 of Cl, bonded to Ga of the surface; counted from free HCl's Cl bonded to H; its sort is unchecked against measurements", "r²SCAN": -4.03, "HSE06": -4.04, "PBEsol": -4.01}, {"member": "HBr", "note": "3d5/2 of Br, bonded to Ga of the surface; counted from free HBr's Br bonded to H; its sort is unchecked against measurements", "r²SCAN": -3.68, "HSE06": -3.67, "PBEsol": -3.64}], "agreement": {"margin": 0.1, "all methods": {"on_each_member's_sign": {"agree": 3, "disagree": 0}, "on_each_pair's_order": {"agree": 3, "disagree": 0}}, "HSE06 against r²SCAN": {"on_each_member's_sign": {"agree": 3, "disagree": 0}, "on_each_pair's_order": {"agree": 3, "disagree": 0}, "mean_difference": -0.0167, "mean_absolute_difference_as_percent_of_the_mean_size": 0.6, "mean_absolute_difference_in_changes_between_members_as_percent_of_their_mean_size": 4.8}, "PBEsol against r²SCAN": {"on_each_member's_sign": {"agree": 3, "disagree": 0}, "on_each_pair's_order": {"agree": 3, "disagree": 0}, "mean_difference": 0.00667, "mean_absolute_difference_as_percent_of_the_mean_size": 0.8, "mean_absolute_difference_in_changes_between_members_as_percent_of_their_mean_size": 6.5}}}, {"quantity": "shift from the substrate's own line, of a surface atom that the species has changed, in eV", "methods_and_checks": ["Plane-wave PAW DFT in VASP 6.6.1, as the difference of total energies with and without a core hole, corrected on a surface for the hole's periodic images. Each functional takes the same structure, which r²SCAN+rVV10 in our DFT code relaxed, mostly from a learned potential's proposal. Each element's binding energies are tied to one measured line, so the functionals' agreement on their size shows little, and it's their changes between members that test them. The runs have a frozen core, and on our test molecules r²SCAN's 2p shifts of Al, Si, P and S were on average 6 to 7% larger than all-electron PySCF's, by up to 0.6 eV, and some metals' were off by as large a share or more. A small shift whose initial- and final-state parts nearly cancel can be off by a larger one. A member with unlike atoms of an element gives the sort that its note names. Unless the quantity names an element, that atom can be of another element from one member to the next, as the one that binds comes first. Outside metals each face has its own zero, its vacuum level, so a change of binding energy between faces includes that of their potentials, and spectra wouldn't show it as it stands. Members can differ in their site and coverage, and their own records have the known errors."], "members": [{"member": "HF", "note": "2p3/2 of surface Ga bonded to 4 O, and to F of the species; its sort is unchecked against measurements", "r²SCAN": 0.35, "HSE06": 0.36, "PBEsol": 0.35}, {"member": "HCl", "note": "2p3/2 of surface Ga bonded to 5 O, and to Cl of the species; its sort is unchecked against measurements", "r²SCAN": 0.0, "HSE06": -0.01, "PBEsol": 0.01}, {"member": "HBr", "note": "2p3/2 of surface Ga bonded to 5 O, and to Br of the species; its sort is unchecked against measurements", "r²SCAN": 0.01, "HSE06": 0.0, "PBEsol": 0.02}], "agreement": {"margin": 0.1, "all methods": {"on_each_member's_sign": {"agree": 1, "disagree": 0, "too_close_to_tell": 2}, "on_each_pair's_order": {"agree": 2, "disagree": 0, "too_close_to_tell": 1}}, "HSE06 against r²SCAN": {"on_each_member's_sign": {"agree": 1, "disagree": 0, "too_close_to_tell": 2}, "on_each_pair's_order": {"agree": 2, "disagree": 0, "too_close_to_tell": 1}, "mean_difference": -0.00333, "mean_absolute_difference_as_percent_of_the_mean_size": 8.3, "mean_absolute_difference_in_changes_between_members_as_percent_of_their_mean_size": 5.7}, "PBEsol against r²SCAN": {"on_each_member's_sign": {"agree": 1, "disagree": 0, "too_close_to_tell": 2}, "on_each_pair's_order": {"agree": 2, "disagree": 0, "too_close_to_tell": 1}, "mean_difference": 0.00667, "mean_absolute_difference_as_percent_of_the_mean_size": 5.6, "mean_absolute_difference_in_changes_between_members_as_percent_of_their_mean_size": 2.9}}}]}